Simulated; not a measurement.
{"title": "Ge₂H₆(g) → Ge₂H₅* + H*, at the two atoms of the upper terrace's last dimer (bare Si and bare Si) on otherwise H-covered Si(001)-2×1 with rebonded SB steps", "sort": "dissociative adsorption", "process": "epitaxy on Si from the vapour, or its doping, pretreatment or contamination", "equation": "Ge₂H₆(g) → Ge₂H₅* + H*", "surface": "H-covered Si(001)-2×1 with rebonded SB steps: a strip of the top layer, three dimers long, that repeats every eight surface spacings. The steps cross its dimer rows, and the lower terrace's first atoms are bonded to their edges. Each dangling bond bears H, except at the reacting site. The site is the two atoms of the upper terrace's last dimer (Si and Si), which are bare. What it costs to uncover a site isn't counted. In the equation, * marks a group on the surface.", "molecules": ["digermane"], "series": [{"series": "dissociative adsorption, as the reaction changes (crystal: Si; face: (001)-2×1 with rebonded SB steps; cover of the other sites: H; at the two atoms of the upper terrace's last dimer (bare Si and bare Si))", "what_changes": "the reaction", "here": "Ge₂H₆(g) → Ge₂H₅* + H*"}, {"series": "dissociative adsorption, as the site changes (reaction: Ge₂H₆(g) → Ge₂H₅* + H*; crystal: Si; face: (001)-2×1 with rebonded SB steps; cover of the other sites: H)", "what_changes": "the site", "here": "at the two atoms of the upper terrace's last dimer (bare Si and bare Si)"}, {"series": "dissociative adsorption, as the cover of the other sites changes (reaction: Ge₂H₆(g) → Ge₂H₅* + H*; crystal: Si; face: (001)-2×1 with rebonded SB steps; at the two atoms of the upper terrace's last dimer (bare Si and bare Si))", "what_changes": "the cover of the other sites", "here": "H"}], "method": {"slab": "The slab has 7 atomic layers, and was built at the bulk's r²SCAN+rVV10 lattice constants. Its lowest two layers are held, as is the underside's ending of H. The top's reconstruction and cover were chosen, and weren't tested against others. For this record DFT relaxed all but the 128 held atoms of the slab's 294 (Si₂₀₄H₉₀), in a periodic cell of 15.37 by 30.75 Å at 90° (4.73 nm²) that is 27.5 Å high.", "dft": "Plane-wave PAW DFT in our DFT code, with a cutoff of 510 eV (around which the plane waves fade out), the single k-point (0.25, 0.25), Gaussian smearing of 0.02 eV and a dipole correction. Each gas is one molecule in a box, at the same cutoff. Structures were converged on r²SCAN+rVV10's own forces, to 0.03 eV/Å unless a doubt says otherwise, by our optimiser, in which a learned potential only chooses the next point. Each energy is then a single point with a search for lower electronic states, magnetic ones included. The values in HSE06-D3(BJ), rev-vdW-DF2 and RPBE are such single points on r²SCAN+rVV10's structures, and not those methods' own minima or saddles. RPBE has no dispersion term, so can put a state that dispersion binds, as it does a large adsorbed molecule, far too high.", "search": "Paths were searched with the potential PET-MAD (PET-MAD-S 1.6, learned from r²SCAN without spin), with D3(BJ) added. From 2 choices of reacting atoms it relaxed 112 poses with the bonds half made, tried to climb from 16 of them to saddles, and drove the bonds from 10 other starts, and found 8 paths, repeats included. 6 of the lowest paths were then tried in DFT. The record gives one that runs downhill from the gas if there is one, and otherwise the lowest, preferring those without side reactions. Each saddle has a negative curvature in DFT, and was followed down on both sides. A lower path, or another reaction altogether, may exist. Any barrier between the gas and the path's start wasn't searched for in DFT.", "clusters": "A value “on a cluster” is the slab's in HSE06-D3(BJ), plus the named method's less HSE06-D3(BJ)'s on H18Ge2Si9, which is cut from each structure around the reacting atoms, with H on its 12 cut bonds. A gas is its own cluster. Those runs are our DFT code's, all-electron and scalar-relativistic, with the functionals in x2c-TZVPPall with added diffuse functions, and with no counterpoise correction. Whatever the cluster leaves out, such as most of a molecule's binding by dispersion, stays the hybrid's. As a test of the cut, the change from r²SCAN+rVV10 to HSE06-D3(BJ) in the barrier differs by 0.02 eV between cluster and slab, or 10% of that value.", "zero_point_terms": "They are harmonic, from the vibrations of 14 atoms at and around the reacting bonds, with all the others held. Each is for r²SCAN+rVV10's own states, and needn't suit a method whose value is between others."}, "known_errors": ["This sort of step missed our check against measurements. Against 3 measured activation energies of hydrides' and HCl's sticking on Si(001) and Ge(001), with zero-point terms added and the lowest of our mechanisms for each, r²SCAN+rVV10 was off by 0.33 eV on average (98% of their mean size), and too low in each. On the same structures the error was 0.26 eV (77%) in HSE06-D3(BJ), 0.21 eV (62%) in rev-vdW-DF2, 0.19 eV (57%) in RPBE. An apparent activation energy of sticking is only a rough measure of the saddle's energy from the gas.", "In 94 random steps of this kind, a second search with two to four times the tries found a path more than 0.1 eV lower, or one with no barrier, in 6, where barriers averaged 1.0 eV. Six slower ones hadn't ended, and neither search can find a mechanism that wasn't among its routes.", "On our structures, mostly of non-metals, VASP's single points repeated 133 of r²SCAN+rVV10's barriers to 0.008 eV on average (1% of their mean size), and 159 reaction energies to 0.012 eV (1%). A finer k-mesh moved such values by under 0.01 eV on average (under 1%), and by 0.17 eV at most.", "Energies are electronic ones, extrapolated to no smearing, with no zero-point, thermal or entropy terms and no spin–orbit coupling. They hold for this slab and coverage, and the slab's size wasn't varied for this case."], "reacting_bonds": {"site_and_mechanism": "Ge₂H₅ goes to a surface Si atom and H to the other", "bonds_to_form": ["Ge296–Si4", "H297–Si3"], "bonds_to_break": ["Ge296–H297"]}, "outcome": "One saddle was found on the path.", "values": [{"quantity": "barrier", "definition": "The energy of the saddle less that of the path's start.", "eV": {"r²SCAN+rVV10": 0.16, "HSE06-D3(BJ)": 0.15, "rev-vdW-DF2": 0.18, "RPBE": 0.15, "ωB97M-V on a cluster": 0.25}, "agreement": "The slab's 3 methods with dispersion span 0.03 eV, or 19% of r²SCAN+rVV10's value.", "zero_point_term_to_add_eV": {"r²SCAN+rVV10": -0.02}}, {"quantity": "saddle's energy from the gas", "definition": "The energy of the saddle less that of the reactants apart. It's negative where the saddle lies below the gas's level.", "eV": {"r²SCAN+rVV10": -0.22, "HSE06-D3(BJ)": -0.38, "rev-vdW-DF2": -0.22, "RPBE": 0.24, "ωB97M-V on a cluster": -0.24}, "agreement": "The slab's 3 methods with dispersion agree on the sign, and span 0.16 eV, or 73% of r²SCAN+rVV10's value. RPBE, without dispersion, has the opposite sign to r²SCAN+rVV10.", "zero_point_term_to_add_eV": {"r²SCAN+rVV10": -0.01}}, {"quantity": "reverse barrier", "definition": "The energy of the saddle less that of the path's end.", "eV": {"r²SCAN+rVV10": 2.35, "HSE06-D3(BJ)": 2.34, "rev-vdW-DF2": 2.17, "RPBE": 2.09, "ωB97M-V on a cluster": 2.5}, "agreement": "The slab's 3 methods with dispersion span 0.18 eV, or 8% of r²SCAN+rVV10's value.", "zero_point_term_to_add_eV": {"r²SCAN+rVV10": -0.05}}, {"quantity": "largest rise", "definition": "Each method's own largest rise from one state to a later one, between the reactants and the products, among the states that it calculated. In r²SCAN+rVV10 it's from the path's start to the saddle.", "eV": {"r²SCAN+rVV10": 0.16, "HSE06-D3(BJ)": 0.15, "rev-vdW-DF2": 0.18, "RPBE": 0.24, "ωB97M-V on a cluster": 0.25}, "agreement": "The slab's 3 methods with dispersion span 0.03 eV, or 19% of r²SCAN+rVV10's value.", "zero_point_term_to_add_eV": {"r²SCAN+rVV10": -0.02}}, {"quantity": "adsorption energy", "definition": "The energy of the path's start less that of the reactants apart. It's negative where the gas binds, before it reacts. Only places near the reacting sites were searched.", "eV": {"r²SCAN+rVV10": -0.38, "HSE06-D3(BJ)": -0.54, "rev-vdW-DF2": -0.39, "RPBE": 0.09, "ωB97M-V on a cluster": -0.49}, "agreement": "The slab's 3 methods with dispersion agree on the sign, and span 0.16 eV, or 42% of r²SCAN+rVV10's value. RPBE, without dispersion, has the opposite sign to r²SCAN+rVV10.", "zero_point_term_to_add_eV": {"r²SCAN+rVV10": 0.0}}, {"quantity": "reaction energy", "definition": "The energy of the path's end less that of the reactants apart. It's negative where the step releases energy. The product is the minimum in which this path ends, and may not be the lowest.", "eV": {"r²SCAN+rVV10": -2.56, "HSE06-D3(BJ)": -2.72, "rev-vdW-DF2": -2.39, "RPBE": -1.85, "ωB97M-V on a cluster": -2.74}, "agreement": "The slab's 3 methods with dispersion agree on the sign, and span 0.33 eV, or 13% of r²SCAN+rVV10's value. RPBE, without dispersion, has the same sign as r²SCAN+rVV10.", "zero_point_term_to_add_eV": {"r²SCAN+rVV10": 0.03}}], "rate_constants": {"about": "log₁₀ of rates in s⁻¹ over one saddle at one site, by harmonic transition-state theory. Each takes its method's energies, and r²SCAN+rVV10's quantum vibrations of the atoms that the zero-point terms cover, with those under 50 cm⁻¹ raised to that. The spread is that of the methods with dispersion. It isn't the whole error, since tunnelling, other paths, anharmonic motion and the other atoms' entropy are left out. None is given where a barrier is too low for the theory, or from a molecule that the method binds by under 3kT. They haven't been checked against measurements, and aren't rates of growth or etching.", "tables": [{"of": "From the gas over the saddle. It's for a free site and an ideal gas at 1 Torr, and holds while adsorbed molecules mostly desorb again. None is given where they would mostly fill the site.", "rates": [{"celsius": 400, "log10_per_second": {"r²SCAN+rVV10": 2.3, "HSE06-D3(BJ)": 3.6, "rev-vdW-DF2": 2.4, "RPBE": -1.1, "ωB97M-V on a cluster": 2.5}, "spread_in_decades": 1.3}, {"celsius": 600, "log10_per_second": {"r²SCAN+rVV10": 2.1, "HSE06-D3(BJ)": 3.1, "rev-vdW-DF2": 2.1, "RPBE": -0.5, "ωB97M-V on a cluster": 2.2}, "spread_in_decades": 1.0}, {"celsius": 800, "log10_per_second": {"r²SCAN+rVV10": 2.0, "HSE06-D3(BJ)": 2.8, "rev-vdW-DF2": 2.0, "RPBE": -0.1, "ωB97M-V on a cluster": 2.1}, "spread_in_decades": 0.8}, {"celsius": 1000, "log10_per_second": {"r²SCAN+rVV10": 2.0, "HSE06-D3(BJ)": 2.7, "rev-vdW-DF2": 2.0, "RPBE": 0.2, "ωB97M-V on a cluster": 2.1}, "spread_in_decades": 0.7}]}, {"of": "From the path's start over the saddle. The molecule can desorb instead, so this doesn't rank gases by how readily they react.", "rates": [{"celsius": 400, "log10_per_second": {"r²SCAN+rVV10": 11.1, "HSE06-D3(BJ)": 11.1, "rev-vdW-DF2": 10.9, "RPBE": null, "ωB97M-V on a cluster": 10.4}, "spread_in_decades": 0.7}, {"celsius": 600, "log10_per_second": {"r²SCAN+rVV10": 11.3, "HSE06-D3(BJ)": 11.4, "rev-vdW-DF2": 11.2, "RPBE": null, "ωB97M-V on a cluster": 10.8}, "spread_in_decades": 0.6}, {"celsius": 800, "log10_per_second": {"r²SCAN+rVV10": 11.5, "HSE06-D3(BJ)": 11.5, "rev-vdW-DF2": 11.4, "RPBE": null, "ωB97M-V on a cluster": 11.1}, "spread_in_decades": 0.4}, {"celsius": 1000, "log10_per_second": {"r²SCAN+rVV10": 11.6, "HSE06-D3(BJ)": 11.6, "rev-vdW-DF2": 11.5, "RPBE": null, "ωB97M-V on a cluster": 11.2}, "spread_in_decades": 0.4}]}, {"of": "Backwards from the path's end over the saddle.", "rates": [{"celsius": 400, "log10_per_second": {"r²SCAN+rVV10": -4.6, "HSE06-D3(BJ)": -4.6, "rev-vdW-DF2": -3.3, "RPBE": -2.7, "ωB97M-V on a cluster": -5.8}, "spread_in_decades": 2.5}, {"celsius": 600, "log10_per_second": {"r²SCAN+rVV10": -0.7, "HSE06-D3(BJ)": -0.6, "rev-vdW-DF2": 0.4, "RPBE": 0.8, "ωB97M-V on a cluster": -1.5}, "spread_in_decades": 1.9}, {"celsius": 800, "log10_per_second": {"r²SCAN+rVV10": 1.8, "HSE06-D3(BJ)": 1.9, "rev-vdW-DF2": 2.7, "RPBE": 3.1, "ωB97M-V on a cluster": 1.1}, "spread_in_decades": 1.6}, {"celsius": 1000, "log10_per_second": {"r²SCAN+rVV10": 3.6, "HSE06-D3(BJ)": 3.6, "rev-vdW-DF2": 4.3, "RPBE": 4.6, "ωB97M-V on a cluster": 3.0}, "spread_in_decades": 1.3}]}]}, "notes": ["HSE06-D3(BJ)'s values, and those on a cluster that build on them, are less sure, since the program warned of the path's start (dispersion reference change)."], "states": {"about": "All of these are r²SCAN+rVV10's, unless a key names another method. An atom's number is its place in the cell, and a bonded neighbour is any atom within about 1.3 times the sum of the covalent radii, which at a saddle can be a mere contact. Energies count from the surface before the step, with any arriving gas far away. An imaginary wavenumber is from DFT's curvature along a direction that the optimiser's model gave, so its size is a lower limit. Stiff vibrations are the harmonic ones above 1300 cm⁻¹, of the atoms around the reacting bonds alone. Bader's charges are left out where their basins were doubtful, and on a slab with covalent bonds between like atoms, where their signs can mislead. Löwdin's are on another scale, and are too positive by the electrons that their orbitals miss, as their mean shows. Atoms' moments are Hirshfeld's. A slab's gap and edges are those of the whole thin slab at its k-points, surface states and underside included, so they aren't the material's own. Those points omit Γ, so they can overstate even the slab's gap, and serve only to compare states. Where a molecule has no bound empty level, its LUMO is a state of its box. The dipole is the whole cell's, and is positive where its positive end is on top.", "in_order": [{"state": "the surface before the step", "is": "a minimum", "bonded_neighbours_Å": {"Si3": "Si4 2.25, Si27 2.40, Si31 2.41", "Si4": "Si3 2.25, Si32 2.42, Si28 2.43"}, "loewdin_charges_e": {"Si3": 0.1, "Si4": -0.06, "mean of all atoms": 0.04}, "moments_muB": {"cell": 0.0, "Si4": -0.17, "Si3": 0.15}, "gap_eV": {"r²SCAN+rVV10": 0.88, "HSE06-D3(BJ)": 1.2}, "band_edges_from_the_vacuum_eV": {"r²SCAN+rVV10": {"highest_filled": -4.82, "lowest_empty": -3.94}, "HSE06-D3(BJ)": {"highest_filled": -4.94, "lowest_empty": -3.75}}, "dipole_e_Å": 0.43}, {"state": "the arriving gas", "is": "a molecule of Ge₂H₆", "lengths_Å": {"Ge296–H297": 1.52}, "stiff_vibrations_per_cm": [2136, 2141, 2145, 2146, 2155, 2156], "bonded_neighbours_Å": {"Ge296": "H298 1.52, H299 1.52, H297 1.52, Ge295 2.40", "H297": "Ge296 1.52"}, "loewdin_charges_e": {"Ge296": 0.28, "H297": -0.04, "mean of all atoms": 0.04}, "homo_lumo_gap_eV": {"r²SCAN+rVV10": 6.99, "HSE06-D3(BJ)": 7.16}}, {"state": "the path's start", "is": "a minimum", "energy_eV": -0.38, "lengths_Å": {"Ge296–Si4": 3.72, "H297–Si3": 1.81, "Ge296–H297": 1.61}, "stiff_vibrations_per_cm": [1682, 2087, 2128, 2150, 2171, 2183], "bonded_neighbours_Å": {"Si3": "H297 1.81, Si4 2.36, Si27 2.42, Si31 2.45", "Si4": "Si3 2.36, Si32 2.47, Si28 2.47", "Ge296": "H299 1.52, H298 1.53, H297 1.61, Ge295 2.41", "H297": "Ge296 1.61, Si3 1.81"}, "loewdin_charges_e": {"Si3": 0.23, "Si4": -0.22, "Ge296": 0.38, "H297": -0.06, "mean of all atoms": 0.04}, "gap_eV": {"r²SCAN+rVV10": 0.96, "HSE06-D3(BJ)": 1.33}, "dipole_e_Å": 0.87}, {"state": "the saddle", "is": "a saddle", "energy_eV": -0.22, "lengths_Å": {"Ge296–Si4": 3.07, "H297–Si3": 1.6, "Ge296–H297": 1.79}, "angles_deg": {"H297–Ge296–Si4": 75, "Ge296–H297–Si3": 121}, "imaginary_wavenumber_per_cm": 126, "stiff_vibrations_per_cm": [1662, 2011, 2100, 2137, 2149, 2176], "bonded_neighbours_Å": {"Si3": "H297 1.60, Si4 2.39, Si27 2.44, Si31 2.46, Ge296 2.95", "Si4": "Si3 2.39, Si32 2.47, Si28 2.47", "Ge296": "H299 1.52, H298 1.55, H297 1.79, Ge295 2.40, Si3 2.95", "H297": "Si3 1.60, Ge296 1.79"}, "loewdin_charges_e": {"Si3": 0.22, "Si4": -0.21, "Ge296": 0.39, "H297": -0.05, "mean of all atoms": 0.04}, "gap_eV": {"r²SCAN+rVV10": 0.95, "HSE06-D3(BJ)": 1.33}, "dipole_e_Å": 0.82}, {"state": "the path's end", "is": "a minimum", "energy_eV": -2.56, "lengths_Å": {"Ge296–Si4": 2.39, "H297–Si3": 1.49, "Ge296–H297": 3.94}, "stiff_vibrations_per_cm": [2098, 2106, 2112, 2131, 2143, 2149], "bonded_neighbours_Å": {"Si3": "H297 1.49, Si4 2.42, Si27 2.44, Si31 2.46", "Si4": "Ge296 2.39, Si3 2.42, Si28 2.44, Si32 2.45", "Ge296": "H298 1.53, H299 1.53, Si4 2.39, Ge295 2.41", "H297": "Si3 1.49"}, "loewdin_charges_e": {"Si3": 0.17, "Si4": 0.05, "Ge296": 0.15, "H297": -0.04, "mean of all atoms": 0.04}, "gap_eV": {"r²SCAN+rVV10": 1.41, "HSE06-D3(BJ)": 1.85}, "dipole_e_Å": 0.49}]}, "structures": {"about": "Positions in Å of the reacting groups and the atoms that hold them, with the vacuum along +z. The slab is periodic in its plane, so two bonded atoms may be printed a cell apart. The minima and saddles are r²SCAN+rVV10's.", "the path's start": "Si3 8.63 15.08 14.59; Si4 10.93 15.06 15.10; Si27 7.74 13.08 13.55; Si28 11.47 13.18 13.60; Si31 7.80 17.24 13.78; Si32 11.41 17.13 13.83; Ge295 9.49 12.82 17.77; Ge296 8.27 14.90 17.70; H297 7.76 15.09 16.18; H298 6.93 14.89 18.46; H299 9.05 16.17 17.99; H300 8.74 11.89 18.72; H301 9.49 12.22 16.37; H302 10.90 13.06 18.27", "the saddle": "Si3 8.56 15.08 14.68; Si4 10.92 15.07 15.05; Si27 7.74 13.07 13.55; Si28 11.47 13.16 13.58; Si31 7.80 17.24 13.78; Si32 11.42 17.14 13.82; Ge295 10.32 13.12 17.99; Ge296 9.16 15.18 17.57; H297 8.02 15.09 16.19; H298 7.82 15.25 18.34; H299 9.82 16.54 17.73; H300 9.78 12.44 19.25; H301 10.08 12.23 16.78; H302 11.80 13.45 18.12", "the path's end": "Si3 8.41 15.07 14.91; Si4 10.84 15.08 14.89; Si27 7.75 13.13 13.57; Si28 11.47 13.14 13.55; Si31 7.81 17.18 13.81; Si32 11.41 17.18 13.78; Ge295 12.82 12.92 17.43; Ge296 11.79 15.07 17.08; H297 7.93 15.07 16.32; H298 10.76 15.34 18.17; H299 12.85 16.17 17.17; H300 13.63 12.86 18.72; H301 11.75 11.84 17.46; H302 13.75 12.62 16.25"}, "run_times": ["relaxations with the learned potential PET-MAD and D3(BJ) (294 atoms): 118 s on 8 vCPUs (AMD EPYC).", "search for the step's paths with the learned potential PET-MAD and D3(BJ) (302 atoms): 5,942 s on 16 vCPUs (AMD EPYC).", "r²SCAN+rVV10 relaxation in our DFT code, with the learned potential PET-MAD choosing the steps, 2 runs (294 atoms): 237 to 289 s each on 16 vCPUs (AMD EPYC).", "a run of our DFT code that needed more memory, 4 runs (294 to 302 atoms): 149 to 476 s each on 16 vCPUs (AMD EPYC, Intel Xeon 6975P-C).", "r²SCAN+rVV10 single point in our DFT code, with a search for lower electronic states, 8 runs (294 to 302 atoms): 227 to 1,116 s each on 32 vCPUs (AMD EPYC, AMD EPYC 9755, Intel Xeon).", "r²SCAN+rVV10 relaxation of a molecule in our DFT code, with the learned potential PET-MAD choosing the steps (8 atoms): 21 s on 8 vCPUs (AMD EPYC).", "r²SCAN+rVV10 single point of a molecule in our DFT code, with a search for lower electronic states (8 atoms): 20 s on 8 vCPUs (AMD EPYC).", "r²SCAN+rVV10 search for saddles and their ends in our DFT code, with the learned potential PET-MAD choosing the steps (302 atoms): 18,740 s on 32 vCPUs (Intel Xeon).", "r²SCAN+rVV10 relaxation in our DFT code, with the learned potential PET-MAD choosing the steps, 3 runs (302 atoms): 661 to 3,870 s each on 32 vCPUs (AMD EPYC, Intel Xeon).", "rev-vdW-DF2 single point of a molecule in our DFT code, with a search for lower electronic states (8 atoms): 14 s on 8 vCPUs (AMD EPYC).", "RPBE single point of a molecule in our DFT code, with a search for lower electronic states (8 atoms): 6 s on 8 vCPUs (AMD EPYC).", "HSE06-D3(BJ) single point of a molecule in our DFT code, with a search for lower electronic states (8 atoms): 18 s on 8 vCPUs (AMD EPYC).", "rev-vdW-DF2 single point in our DFT code, with a search for lower electronic states (294 atoms): 300 s on 32 vCPUs (AMD EPYC).", "RPBE single point in our DFT code, with a search for lower electronic states (294 atoms): 329 s on 32 vCPUs (AMD EPYC).", "HSE06-D3(BJ) single point in our DFT code, with a search for lower electronic states (294 atoms): 73 s on one H200.", "rev-vdW-DF2 single points on 3 structures in our DFT code, with a search for lower electronic states (302 atoms): 692 s on 32 vCPUs (AMD EPYC 9755).", "RPBE single points on 3 structures in our DFT code, with a search for lower electronic states (302 atoms): 404 s on 32 vCPUs (AMD EPYC).", "HSE06-D3(BJ) single points on 3 structures in our DFT code, with a search for lower electronic states (302 atoms): 159 s on one H100.", "r²SCAN+rVV10 force constants by finite differences in our DFT code, 4 runs (294 to 302 atoms): 1,697 to 6,803 s each on 16 vCPUs (AMD EPYC, AMD EPYC 9755, Intel Xeon).", "r²SCAN+rVV10 force constants by finite differences in our DFT code (8 atoms): 106 s on 8 vCPUs (AMD EPYC).", "single points of a molecule or a capped cluster in HSE06-D3(BJ), ωB97M-V, r²SCAN+rVV10, in a triple-zeta basis, in our DFT code, 5 runs (8 to 29 atoms): 7 to 142 s each on 8 vCPUs (AMD EPYC, Intel Xeon)."]}